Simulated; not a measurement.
{"fragment": "CH2NHCHC", "formula": "C3H4N", "face": "Ni(111)", "about": "Part of a network of reactions for the thermal atomic layer deposition of Ni on itself. The slab was cut from the crystal at rev-vdW-DF2's lattice (a = 3.497 Å), and is 6.1 Å thick, with its lowest 50% of atoms held. It's a magnet in rev-vdW-DF2, with up to 0.7 μB on an atom, and the learned potentials that proposed its structures take no spin. In rev-vdW-DF2's tests of this slab with Cl, CO and an adatom, a finer k-mesh than the energies' moved an energy of adsorption by up to 0.01 eV (0.8%), a wider cell (where the site was the same) by 0.007 eV (0.4%), and more held layers by 0.01 eV (0.6%), where the percentages are of those energies' mean size. r²SCAN+rVV10 makes the clean slab a stronger magnet than rev-vdW-DF2 does (0.81 μB an atom against 0.65), and can stand apart on it: counted from CH₄ and H₂, it puts a C atom 0.48 eV higher, against at most 0.13 on the pure metals without spin.", "method": "Plane-wave PAW DFT. rev-vdW-DF2 made the structures and vibrations, from starts that learned potentials proposed, and r²SCAN+rVV10, optB88-vdW and RPBE are single points on those structures. optB88-vdW is close kin to rev-vdW-DF2, so their agreement shows little, and RPBE has no dispersion, so it binds large fragments too weakly. A star marks what is adsorbed. Each fragment is alone in its cell on a clean face, where a film that grows is crowded and rough. Energies are electronic, with no zero-point energy unless they say so. The slab is Ni64, with its lowest 32 atoms held, in a cell of 0.85 nm² by 22.5 Å, with a dipole correction. Its k-mesh is 2×2 shifted for structures and 3×3 shifted for energies, which are extrapolated from a Gaussian smearing of 0.2 eV. Each energy had a search for lower electronic states. rev-vdW-DF2's also tested for a magnet, and the other methods have spin only where it found one. Free molecules and solids were relaxed in rev-vdW-DF2 too, in cells and meshes of their own, and each method has one cutoff for them and the slab. Atoms count as bonded within 1.22 times the sum of their covalent radii plus 0.1 Å, and hollows of different stacking aren't told apart. Wavenumbers are with the slab held still, so by the reduced mass the stretch of a bond to one of its atoms is too low, by up to about half where that atom is much the lighter.", "search": "The learned potential PET-MAD relaxed 112 starts, which were made by docking it at random sites. It then tried 64 changes to the lowest. Another learned potential relaxed 144 more starts. DFT relaxed 5 of the proposed structures.", "known_errors": ["Against 9 binding energies of H, O and small molecules on Ru, Rh and Ir, derived from measurements, the mean absolute error was 0.33 eV (29% of the mean size) in rev-vdW-DF2, 0.49 (43%) in r²SCAN+rVV10, 0.33 (29%) in optB88-vdW and 0.29 (25%) in RPBE. In rev-vdW-DF2, all of them were too strong. RPBE's error is mostly that of NH₃ and two alkanes, which it binds too weakly or not at all. In rev-vdW-DF2, 7 differences between them of over 0.2 eV (0.61 on average) were 25% off, and 100% had the right sign. So rev-vdW-DF2 missed our pass mark (0.2 eV and 25%, with differences under 50% off and 85% right in sign). Trends between faces are barely tested. No measured case had a halogen, a precursor or a large ligand, or was on Mo or a compound.", "A random 75 early fragments were searched again, about three times as hard and from another seed. In rev-vdW-DF2 that found a state over 0.1 eV lower (3% of a mean formation energy) in 6 of them, by at most 0.8 eV. The larger ones among them had had about 50 to 65 starts on PET-MAD, where later ones have 112."], "first_starts_that_became_something_else_on_PET-MAD": {"CCH2NHC* + H*": 1}, "formation_energy_eV": {"reaction": "3 CH4(g) + NH3(g) → CH2NHCHC* + 5.5 H2(g)", "rev-vdW-DF2": 3.57, "r²SCAN+rVV10": 4.2, "optB88-vdW": 3.57, "RPBE": 5.09, "range": "1.52 eV, 37% of their mean size (0.63 eV without RPBE)", "signs": "agree"}, "in_rev-vdW-DF2": {"bonded": "C to 3 Ni; C to 1 Ni", "bonds_to_the_slab_Å": {"C1–Ni(s)": [1.84, 1.85, 1.9], "C6–Ni(s)": [1.99]}, "own_bonds_Å": {"C1–C2": 1.4, "C2–H3": 1.09, "C2–N4": 1.36, "N4–H5": 1.02, "N4–C6": 1.43, "C6–H7": 1.1, "C6–H8": 1.1}, "bader_charge_e": -0.38, "bader_charges_e": {"C1": -0.45, "C2": 0.42, "H3": 0.07, "N4": -1.1, "H5": 0.4, "C6": 0.21, "H7": 0.03, "H8": 0.03}, "work_function_eV": {"clean": 5.33, "with_it": 4.18}, "d_band_centre_of_the_bonded_atoms_when_clean_eV": -1.46, "moment_of_the_cell_μB": {"clean": 41.45, "with_it": 39.54}, "largest_move_of_a_slab_atom_Å": 0.2, "wavenumbers_cm-1": "77 125 161 307 341 377 460 500 520 589 739 806 923 1010 1162 1176 1254 1379 1434 1468 2897 3032 3061 3463", "poses_and_their_eV_above_it_on_the_structures_mesh": [["C to 3 Ni; C to 1 Ni", 0.0], ["C to 3 Ni; C to 1 Ni (×2); N to 1 Ni", 0.04], ["C to 3 Ni; C to 1 Ni (×2); N to 1 Ni", 0.12], ["C to 3 Ni; C to 1 Ni (×2); N to 1 Ni", 0.14]], "structure_Å": "C1 0.00 0.00 1.21; C2 -0.79 -0.35 2.32; H3 -0.57 -1.24 2.91; N4 -1.83 0.40 2.77; H5 -2.48 -0.07 3.39; C6 -2.26 1.61 2.16; H7 -3.20 1.94 2.63; H8 -1.49 2.40 2.27; Ni(s) -1.23 -0.80 0.01; Ni(s) 1.30 -0.73 0.11; Ni(s) 0.04 1.44 0.06; Ni(s) -2.47 1.46 0.19"}, "run_times": ["a search for a fragment's poses with the learned potential PET-MAD (72 atoms): 685 s on 16 vCPUs (Intel Xeon).", "relaxations with a learned potential, and not DFT (72 atoms): 18 s on one shared H100.", "rev-vdW-DF2 relaxation of a slab, 6 runs (64 to 72 atoms): 78 to 249 s each on 16 vCPUs (AMD EPYC).", "rev-vdW-DF2 single point on a slab, with a search for lower electronic states, 4 runs (64 to 72 atoms): 145 to 176 s each on 16 vCPUs (AMD EPYC, Intel Xeon).", "r²SCAN+rVV10 single point on a slab, with a search for lower electronic states, 2 runs (64 to 72 atoms): 550 to 559 s each on 16 vCPUs (AMD EPYC, Intel Xeon).", "optB88-vdW single point on a slab, with a search for lower electronic states, 2 runs (64 to 72 atoms): 158 to 189 s each on 16 vCPUs (AMD EPYC).", "RPBE single point on a slab, with a search for lower electronic states, 2 runs (64 to 72 atoms): 216 to 316 s each on 16 vCPUs (AMD EPYC, Intel Xeon).", "rev-vdW-DF2 force constants of an adsorbate by finite differences in the DFT code, 2 runs (72 atoms): 485 to 655 s each on 16 vCPUs (AMD EPYC, Intel Xeon)."]}